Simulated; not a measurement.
{"formula": "V", "space_group": "Im-3m", "property": "relaxed structure and ground state", "method": {"name": "BLYP", "program": "dft", "in_general": "The crystal is relaxed with density functional theory in a plane-wave PAW code, using BLYP, a GGA functional, with spin. DFT starts from a learned potential's guess (PET-MAD or PET-OMat) where that lies near the starting structure, and from the starting structure too where the guess goes far. A few collinear magnetic orders are tried wherever a moment survives, and the relaxation keeps the starting symmetry unless such an order lowers it. All this is at 0 K, for perfectly ordered crystals, without zero-point energy, spin–orbit coupling, a Hubbard U or long-range dispersion forces."}, "structure": {"cell": {"a": 3.025}, "sites": [["V", "2a", 0, 0, 0]], "relaxed_in": "BLYP", "starting_structure": "a measured one from the Crystallography Open Database", "before_relaxation": {"space_group": "Im-3m", "cell": {"a": 3.026}, "sites": [["V", "2a", 0, 0, 0]]}}, "values": {"volume_Å3_per_atom": 13.84, "density_g_per_cm3": 6.11, "formation_energy_eV_per_atom": 0.0, "band_gap_eV": 0.0, "magnetic_order": "none"}, "measured": ["Measured at 300 K: a = 3.026 Å (Evans et al., Inorganic Chemistry, 2009; COD 4302557). The relaxed volume is 0.1% smaller."], "notes_on_the_results": {"notes": ["Relaxed V: space group Im-3m, 1 atom in the primitive cell, 13.84 Å³ per atom, 6.11 g/cm³", "Neighbours: V has 14 V (8 at 2.62 and 6 at 3.02 Å).", "Formation energy: 0.000 eV per atom, from bcc V (space group Im-3m).", "Magnetism: no moments. No lower state came from starting with parallel or opposed spins.", "Band gap (BLYP): none, so it is a metal. The density of states at the Fermi level, averaged over about 0.1 eV, is 1.94 per eV per atom."]}, "run_times": {"this_calculation": ["BLYP single point, 5 runs: from 1 s (1 atom, 9×9×9 k-mesh, spin-polarised) to 4 s (2 atoms, 2,048 k-points, spin-polarised, light settings) on 4 vCPUs (AMD EPYC), summing to 9 s.", "BLYP relaxation, 2 runs (1 atom, 4 steps): 2 s (19×19×19 k-mesh) and 3 s (25×25×25 k-mesh) on 4 vCPUs (AMD EPYC).", "BLYP single point with band energies (1 atom, 15×15×15 k-mesh, bands at 467 k-points): 1 s on 4 vCPUs (AMD EPYC).", "Together these used 60 vCPU-seconds."]}}